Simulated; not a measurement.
{"formula": "LaRhCuGa2", "space_group": "I-4m2", "property": "electric field gradients and quadrupole couplings", "method": {"name": "r²SCAN", "program": "dft", "known_error": "In our tests on 74 crystals, 83 quadrupole couplings of various elements lay typically 10% from the measured ones, and within 25% four times in five, though small ones can be far off."}, "notes": ["The gradients are for atoms at rest. Vzz is the tensor's principal value of largest size. A coupling is the size of eQVzz/h, for the isotope's tabulated quadrupole moment Q (Stone, IAEA, INDC(NDS)-0833, 2021)."], "caution": "Some of these results are doubtful; see the notes after them.", "structure": {"cell": {"a": 4.328, "c": 10.013}, "sites": [["La", "2a", 0, 0, 0], ["Rh", "2c", 0, 0.5, 0.25], ["Cu", "2d", 0, 0.5, 0.75], ["Ga", "4e", 0, 0, 0.3678]], "relaxed_in": "r²SCAN", "starting_structure": "a calculated one from the Open Quantum Materials Database"}, "values": {"sites": {"La": {"Vzz_1e21_V_per_m2": -5.39, "asymmetry": 0.0, "isotope": "139La", "quadrupole_coupling_size_MHz": 26.8, "highest_NQR_line_MHz": 5.75}, "Rh": {"Vzz_1e21_V_per_m2": null}, "Cu": {"Vzz_1e21_V_per_m2": 1.16, "asymmetry": 0.0, "Vzz_axis": "along c", "isotope": "63Cu", "quadrupole_coupling_size_MHz": 6.16, "highest_NQR_line_MHz": 3.08}, "Ga": {"Vzz_1e21_V_per_m2": -3.48, "asymmetry": 0.72, "isotope": "69Ga", "quadrupole_coupling_size_MHz": 14.4, "highest_NQR_line_MHz": 7.8}}}, "ground_state": {"method": "r²SCAN", "program": "dft", "energy_above_hull_meV_per_atom": 81, "magnetic_order": "none"}, "notes_on_the_results": {"notes": ["In 10²¹ V/m², Vzz comes out as +0.02 (asymmetry 0.00) at Rh. That isn't given as a value, since it changes much with the k-points.", "By Löwdin's projections, Cu's d orbitals hold 9.68 electrons, and dxy + dx²−y² − (dxz + dyz)/2 − dz² is +0.01, with z along the axis of Vzz. These counts move charge from anions to cations, so they compare only between sites with like neighbours, and to about 0.03 electron. A positive imbalance makes Vzz more positive, but uneven p orbitals, which aren't counted, often outweigh it.", "At La and Ga, a coarser mesh of k-points may change the gradient by up to a quarter, or by 0.04 × 10²¹ V/m² where it is small.", "The remaining notes are on the crystal's structure and ground state.", "Another structure of this formula, one from OQMD in space group P4/nmm, lies 79 meV per atom below the crystal."]}, "run_times": {"this_property": ["r²SCAN single point with electric field gradients, 2 runs (5 atoms): 18 s (2,025 k-points) and 34 s (4,096 k-points) on 4 vCPUs (AMD EPYC).", "r²SCAN single point (5 atoms, 972 k-points): 13 s on 4 vCPUs (AMD EPYC).", "Together these used 4.3 vCPU-minutes."]}}